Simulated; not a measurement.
{"formula": "La3Rh8Au", "space_group": "R-3m", "property": "relaxed structure and formation energy", "method": {"name": "r²SCAN", "program": "dft", "known_error": "On alloys and other crystals with few anions or none in our tests, it missed measured formation enthalpies by 0.05 eV per atom and volumes by 1.5% on average. Its competing phases and elements may have used any of our builds. Put on one zero, their energies agreed within 0.13 meV per atom in nine of ten, but about one magnetic run in fifty ended in another state."}, "notes": ["A learned potential took the relaxation's first steps, and DFT finished it. No distortion of lower symmetry was looked for, except any that an order of spins or orbitals brings, so the crystal may be unstable against one.", "The values with spin–orbit coupling rest on a further run, with no atom moved. All the others leave it out.", "The hull is built from a list of measured and predicted phases of these elements, in the same method. Most of those were relaxed by a learned potential and then loosely by DFT, which in a few left the potential's cell as it was.", "In our tests the cohesive energies of 22 transition metals missed by 0.4 eV per atom on average, and a compound carries its elements' errors in proportion.", "The states at the Fermi level are averaged over about 0.1 eV.", "A label such as La1 counts that element's sites, in the structure's order.", "The formation energy is relative to double hcp La, fcc Rh and fcc Au.", "Our list of phases has no other structure of this formula, so none was compared."], "values": {"formation_energy_eV_per_atom": -0.584, "energy_above_hull_meV_per_atom": 0, "cohesive_energy_eV_per_atom": 5.48, "band_gap_eV": 0.0, "states_at_fermi_level_per_eV_per_atom": 0.69, "unenhanced_sommerfeld_coefficient_mJ_per_K2_per_mol_of_atoms": 1.64, "density_g_per_cm3": 10.77, "volume_Å3_per_atom": 18.45, "magnetic_order": "none", "formation_energy_with_spin_orbit_eV_per_atom": -0.589, "band_gap_with_spin_orbit_eV": 0.0, "states_at_fermi_level_with_spin_orbit_per_eV_per_atom": 0.71, "dimensions_of_bonding": 3, "is_polar": false, "nearest_neighbours_Å": {"Rh–Rh": 2.61, "Rh–Au": 2.79, "La–Rh": 3.06}, "neighbours": {"La1": "18 Rh (6 at 3.10 and 12 at 3.42 Å) and 2 La at 3.60 Å", "La2": "9 Rh (6 at 3.06 and 3 at 3.52 Å), 3 Au at 3.21 Å and 4 La (3 at 3.53 and 1 at 3.60 Å)", "Rh1": "9 Rh (3 at 2.61, 3 at 2.66 and 3 at 3.10 Å) and 3 La at 3.10 Å", "Rh2": "6 Rh at 2.61 to 2.69 Å, 1 Au at 2.79 Å and 5 La (2 at 3.06, 2 at 3.42 and 1 at 3.52 Å) [icosahedron]", "Au": "6 Rh at 2.79 Å and 6 La at 3.21 Å [icosahedron]"}, "lowest_mixture_of_other_formulas": [{"formula": "LaRh3", "space_group": "P6_3/mmc", "share_of_atoms": 0.5, "formation_energy_eV_per_atom": -0.553, "structure_is_from": "the Materials Project"}, {"formula": "La3Rh7Au2", "space_group": "R-3m", "share_of_atoms": 0.5, "formation_energy_eV_per_atom": -0.61, "structure_is_from": "Alexandria"}], "energy_above_that_mixture_meV_per_atom": -3}, "structure": {"cell": {"a": 5.364, "c": 26.661}, "sites": [["La", "3a", 0, 0, 0], ["La", "6c", 0, 0, 0.1349], ["Rh", "6c", 0, 0, 0.3324], ["Rh", "18h", 0.1659, 0.8341, 0.2535], ["Au", "3b", 0, 0, 0.5]], "relaxed_in": "r²SCAN", "before_relaxation": {"source": "a guess, made by putting other elements into another crystal's structure, and relaxing or resizing it with learned potentials", "space_group": "R-3m", "cell": {"a": 5.38, "c": 26.515}, "sites": [["La", "3a", 0, 0, 0], ["La", "6c", 0, 0, 0.1345], ["Rh", "6c", 0, 0, 0.3329], ["Rh", "18h", 0.1652, 0.8348, 0.2532], ["Au", "3b", 0, 0, 0.5]]}}, "notes_on_the_results": {"notes": ["The relaxed crystal is itself among the listed phases, one built by analogy with a form of La₃Rh₈Pt.", "No lower state came from starting with parallel or opposed spins."]}, "run_times": {"relaxation_and_ground_state": ["The learned potential PET-MAD, first guess at the structure, which DFT may not use (12 atoms): 13 s on 4 vCPUs (AMD EPYC).", "r²SCAN single point, 17 runs (12 atoms): from 10 s (196 k-points, light settings) to 57 s (196 k-points, spin-polarised, light settings) on 4 vCPUs, summing to 8.5 min.", "r²SCAN single point, 4 runs (spin-polarised, light settings): from 15 s to 24 s (both of those: 12 atoms, 196 k-points) on 16 vCPUs (AMD EPYC), summing to 80 s.", "r²SCAN relaxation (12 atoms, 196 k-points, 4 steps): 11 s on 16 vCPUs (AMD EPYC).", "r²SCAN single point with band energies (12 atoms, 242 k-points, bands at 98 k-points): 10 s on 16 vCPUs (AMD EPYC).", "r²SCAN single point with density of states (12 atoms, 108 k-points, 864-point k-mesh for the density of states): 9 s on 16 vCPUs (AMD EPYC).", "r²SCAN+SOC single point with density of states (12 atoms, 108 k-points, 864-point k-mesh for the density of states): 35 s on 16 vCPUs (AMD EPYC).", "Together these used 73 vCPU-minutes."]}}